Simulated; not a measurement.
{"material": "C2/m TiO(20-1) on P-6m2 TaN(10-10)", "family": "joints between two conductors", "design": {"substrate": "TaN P-6m2", "film": "TiO", "fit": 1}, "method": "One abrupt interface between two stoichiometric slabs in vacuum, at 0 K, with the film strained to the substrate. Indices are on the axes of each space group's standard setting. Each crystal was relaxed beforehand in r²SCAN+rVV10 in VASP. The learned potential PET-MAD ranked its faces and endings, and with D3 chose the arrangement, and but for magnetic metals and some other magnets set the film's thinning and inner displacements and each slab's far face, which DFT holds as they are. r²SCAN+rVV10 in our DFT code (PAW, 480 eV, dipole correction) relaxed up to 6 Å on each side of the interface, and the same atoms of each slab alone, for up to three pairs of endings. The values are those of the pair with the highest work of separation less the cost of its two cuts, which is the potential's less what the bare slabs gain in DFT.", "check_against_measurements": {"summary": "The works were compared with published values for 30 pairs. The 6 pairs of solid elements, whose values rest on estimated surface energies, were 0.27 J/m² off (root mean square), but the 24 of a metal on a carbide, nitride or boride, mostly measured as liquid drops and then raised by 28% (the median by which the solid metals' calculated surface energies exceed their liquids' measured surface tensions), were 1.3 J/m² too high on average, and their differences hardly beat predicting none (1.15 against 1.26 J/m²). The work functions of 41 faces, nearly all of elements, were 0.31 eV off, and 0.11 eV too low on average. Works between other compounds, and the distance, are unchecked. About a fifth of the library was added after this comparison: most of its magnets, ordered alloys and semimetals, every crystal of over 24 atoms, and those with Pr, Nd or a noble gas.", "properties": {"work of separation": {"bar": "missed, with an error in a change of 1.18 J/m², against a bar of 0.45 and 1.44 for predicting no change", "least_change_taken_as_resolved": "1.45 J/m²"}, "contact potential": {"bar": "missed, with an error in a change of 0.41 eV, against a bar of 0.30 and 0.82 for predicting no change", "least_change_taken_as_resolved": "0.45 eV"}}}, "warnings": ["Nothing tests how far the two crystals would react in time, or whether this interface could be grown. Other faces, endings or oxygen contents can give very different values."], "substrate": {"formula": "TaN", "space_group": "P-6m2", "lattice_lengths_A": [2.931, 2.931, 2.881], "face": "(10-10)", "cells_in_the_ending": 1, "outer_planes_before_relaxing": "N, Ta at 0.8 Å, N at 2.5 Å", "on_the_relaxed_bare_face": "each element's outermost atom lies at a depth of 0.0 Å for N and 0.6 Å for Ta", "bare_work_function_eV": 5.42}, "film": {"formula": "TiO", "space_group": "C2/m", "lattice_lengths_A": [9.291, 4.128, 5.825], "face": "(20-1)", "cells_in_the_ending": 1, "outer_planes_before_relaxing": "Ti₃O₂, TiO₃ at 2.1 Å, Ti at 2.3 Å", "on_the_relaxed_bare_face": "each element's outermost atom lies at a depth of 0.0 Å for O and 0.4 Å for Ti", "note": "The lattice lengths are the unstrained crystal's, and the bare levels the strained film's.", "bare_work_function_eV": 2.87}, "fit": "1 cell of TiO(20-1) on 3 of TaN(10-10), with [010] along [1-213], in 25.3 Å² and 60 atoms; the film is strained by +0.0% and −2.1% in the plane and +0.7% along its normal", "values": {"work_of_separation_J_per_m2": 3.38, "shortest_distance_across_A": 2.19, "contact_potential_eV": -2.56}, "standard_errors": {}, "definitions": {"work_of_separation_J_per_m2": "The energy to part the interface into two relaxed slabs, with the film still strained.", "shortest_distance_across_A": "The shortest distance between an atom of the substrate and one of the film.", "contact_potential_eV": "The film's work function less the substrate's, on the bare faces that join."}, "search": ["the learned potential PET-MAD, with D3's dispersion, relaxed 32 placings of 2 pairs of endings, and has a work of separation of 3.98 J/m² for this one", "TaN ends, before relaxing and in one cell of its face, in N, Ta at 0.8 Å, N at 2.5 Å", "TiO ends, before relaxing and in one cell of its face, in Ti₃O₂, TiO₃ at 2.1 Å, Ti at 2.3 Å"], "other_endings": ["in the same DFT with TiO ending in TiO₃, Ti at 0.3 Å, Ti₃O₂ at 2.2 Å, which ranks 0.98 J/m² behind: contact potential −2.95 eV and work of separation 2.37 J/m², with a bare work function of 2.47 eV for TiO and Ti–N nearest across (its joined cell's furthest atom, of Ti, moved 0.63 Å)"], "bonding": "shortest distance across 2.19 Å (Ti–N, the film's atom first); contacts within 1.17 times their covalent radii and 0.7 Å of both atoms' shortest: Ti–N 23.7 per nm² at 2.19–2.24 Å, Ti–Ta 11.8 per nm² at 2.87–2.89 Å", "structure": {"cell_A": [[2.881, 2.93, 0.0], [-5.762, 2.93, 0.0], [0.0, 0.0, 38.4]], "symbols": "Ta N Ta N Ta N Ta N Ta N Ta N Ta N Ta N Ta N Ta N Ta N Ta N Ta N Ta N Ta N Ti O O O Ti O Ti Ti Ti O Ti O O O Ti O Ti Ti Ti O Ti O O O Ti O Ti Ti Ti O", "substrate_atoms": 30, "positions_from_the_learned_potential_A": [[0.0, 0.0, 7.58], [-1.44, 4.4, 8.42], [-2.88, 4.4, 10.1], [-1.44, 2.93, 10.95], [-2.88, 5.86, 12.63], [-1.44, 4.4, 13.48], [-2.88, 4.4, 15.17], [-1.44, 2.93, 16.0], [-2.88, 2.93, 17.7], [-1.45, 4.39, 18.5], [0.0, 2.93, 7.58], [1.44, 1.47, 8.42], [0.0, 1.47, 10.1], [-4.32, 2.93, 10.95], [0.0, 2.93, 12.63], [1.44, 1.47, 13.48], [0.0, 1.46, 15.18], [-4.32, 2.93, 16.0], [-0.0, 0.0, 17.73], [1.45, 1.48, 18.56], [-2.88, 2.93, 7.58], [-1.44, 1.47, 8.42], [-2.88, 1.47, 10.1], [1.44, 2.93, 10.95], [-2.88, 2.93, 12.63], [-1.44, 1.47, 13.48], [0.0, 4.39, 15.17], [1.44, 2.93, 16.0], [0.01, 2.93, 17.72], [-1.45, 1.45, 18.56], [1.55, 2.83, 30.7], [0.09, 4.29, 30.81], [-2.88, 4.41, 30.77], [-0.04, 1.53, 30.82], [-1.53, 3.02, 30.68], [1.46, 2.92, 28.73], [-2.83, 4.34, 28.72], [-2.9, 1.49, 28.73], [-0.03, 1.51, 28.72], [-4.34, 2.95, 28.64], [-1.37, 2.89, 26.75], [-2.86, 4.38, 26.63], [-0.0, 1.46, 26.63], [-2.89, 1.49, 26.63], [-4.38, 2.99, 26.53], [-1.42, 2.92, 24.63], [0.03, 1.44, 24.58], [-2.88, 4.4, 24.58], [-2.91, 1.5, 24.56], [1.43, 2.94, 24.52], [-4.24, 2.87, 22.68], [0.03, 1.43, 22.46], [-2.87, 1.47, 22.52], [-2.94, 4.47, 22.51], [1.36, 3.01, 22.38], [-4.33, 2.93, 20.7], [-2.89, 1.5, 20.25], [-0.05, 1.52, 20.28], [-2.84, 4.32, 20.22], [-1.45, 2.94, 20.71]], "relaxed_positions_A": [[0.0, 0.0, 7.58], [-1.44, 4.4, 8.42], [-2.88, 4.4, 10.1], [-1.44, 2.93, 10.95], [-2.88, 5.86, 12.63], [-1.44, 4.4, 13.48], [-2.88, 4.4, 15.18], [-1.44, 2.93, 16.01], [-2.88, 2.93, 17.71], [-1.45, 4.4, 18.52], [0.0, 2.93, 7.58], [1.44, 1.47, 8.42], [0.0, 1.47, 10.1], [-4.32, 2.93, 10.95], [0.0, 2.93, 12.63], [1.44, 1.47, 13.48], [-0.0, 1.47, 15.18], [-4.33, 2.93, 16.01], [-0.0, 0.0, 17.73], [1.44, 1.48, 18.56], [-2.88, 2.93, 7.58], [-1.44, 1.47, 8.42], [-2.88, 1.47, 10.1], [1.44, 2.93, 10.95], [-2.88, 2.93, 12.63], [-1.44, 1.47, 13.48], [-0.0, 4.4, 15.18], [1.44, 2.93, 16.02], [-0.0, 2.93, 17.72], [-1.45, 1.46, 18.56], [1.62, 2.77, 30.75], [0.16, 4.23, 30.85], [-2.82, 4.34, 30.81], [0.02, 1.46, 30.87], [-1.46, 2.95, 30.73], [1.53, 2.86, 28.78], [-2.76, 4.28, 28.77], [-2.83, 1.42, 28.77], [0.04, 1.44, 28.77], [-4.27, 2.89, 28.69], [-1.3, 2.82, 26.79], [-2.8, 4.31, 26.68], [0.07, 1.4, 26.68], [-2.82, 1.43, 26.68], [-4.31, 2.92, 26.58], [-1.38, 2.89, 24.69], [0.07, 1.4, 24.62], [-2.84, 4.37, 24.62], [-2.87, 1.48, 24.6], [1.47, 2.9, 24.58], [-4.21, 2.84, 22.71], [0.07, 1.39, 22.5], [-2.86, 1.46, 22.54], [-2.96, 4.49, 22.52], [1.33, 3.03, 22.49], [-4.32, 2.92, 20.73], [-2.91, 1.51, 20.22], [-0.04, 1.51, 20.24], [-2.82, 4.33, 20.22], [-1.44, 2.94, 20.73]], "largest_force_eV_per_A": 0.076}, "run_times": ["structure search with the learned potential PET-MAD and D3 (60 atoms): 93 s on 16 vCPUs (Intel Xeon).", "r²SCAN+rVV10 relaxation of a slab in our DFT code, 5 runs (30 to 60 atoms): 25 to 134 s each on 16 vCPUs (AMD EPYC, Intel Xeon).", "r²SCAN+rVV10 single point of a slab in our DFT code, 5 runs (30 to 60 atoms): 24 to 125 s each on 16 vCPUs (AMD EPYC, Intel Xeon)."]}